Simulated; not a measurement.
{"formula": "La2CuAl6Si4", "space_group": "R-3m", "property": "relaxed structure and formation energy", "method": {"name": "r²SCAN", "program": "dft", "known_error": "On alloys and other crystals with few anions or none in our tests, it missed measured formation enthalpies by 0.05 eV per atom and volumes by 1.5% on average. Its competing phases and elements may have used any of our builds. Put on one zero, their energies agreed within 0.13 meV per atom in nine of ten, but about one magnetic run in fifty ended in another state."}, "notes": ["A learned potential took the relaxation's first steps, and DFT finished it. No distortion of lower symmetry was looked for, except any that an order of spins or orbitals brings, so the crystal may be unstable against one.", "The hull is built from a list of measured and predicted phases of these elements, in the same method. Most of those were relaxed by a learned potential and then loosely by DFT, which in a few left the potential's cell as it was.", "In our tests the cohesive energies of 22 transition metals missed by 0.4 eV per atom on average, and a compound carries its elements' errors in proportion.", "The states at the Fermi level are averaged over about 0.1 eV.", "A label such as Al1 counts that element's sites, in the structure's order.", "The formation energy is relative to double hcp La, fcc Cu, fcc Al and diamond Si.", "Our list of phases has no other structure of this formula, so none was compared."], "values": {"formation_energy_eV_per_atom": -0.408, "energy_above_hull_meV_per_atom": 3, "cohesive_energy_eV_per_atom": 4.41, "band_gap_eV": 0.0, "states_at_fermi_level_per_eV_per_atom": 0.24, "unenhanced_sommerfeld_coefficient_mJ_per_K2_per_mol_of_atoms": 0.57, "density_g_per_cm3": 3.87, "volume_Å3_per_atom": 20.31, "magnetic_order": "none", "dimensions_of_bonding": 3, "is_polar": false, "nearest_neighbours_Å": {"Cu–Al": 2.47, "Al–Si": 2.5, "La–Si": 3.07}, "neighbours": {"La": "6 Si (3 at 3.07 and 3 at 3.11 Å) and 6 Al (3 at 3.57 and 3 at 3.64 Å)", "Cu": "8 Al (2 at 2.47 and 6 at 2.51 Å) [cube]", "Al1": "1 Cu at 2.47 Å, 3 Si at 2.54 Å and 3 Al at 2.98 Å", "Al2": "4 Si (3 at 2.50 and 1 at 2.54 Å), 3 Al at 3.04 Å and 3 La at 3.57 Å", "Al3": "3 Cu at 2.51 Å, 1 Si at 2.59 Å and 6 Al (3 at 2.79 and 3 at 2.98 Å)", "Si1": "4 Al (3 at 2.50 and 1 at 2.54 Å) and 3 La at 3.11 Å", "Si2": "4 Al (3 at 2.54 and 1 at 2.59 Å) and 3 La at 3.07 Å"}, "lowest_mixture_of_other_formulas": [{"formula": "LaAl2Si2", "space_group": "P-3m1", "share_of_atoms": 0.577, "formation_energy_eV_per_atom": -0.459, "structure_is_from": "the Materials Project"}, {"formula": "LaCu2Al4Si", "space_group": "P4/nmm", "share_of_atoms": 0.308, "formation_energy_eV_per_atom": -0.475, "structure_is_by_analogy": true}, {"formula": "Al", "share_of_atoms": 0.077}, {"formula": "Si", "share_of_atoms": 0.038}], "energy_above_that_mixture_meV_per_atom": 3}, "structure": {"cell": {"a": 4.166, "c": 52.684}, "sites": [["La", "6c", 0, 0, 0.4321], ["Cu", "3a", 0, 0, 0], ["Al", "6c", 0, 0, 0.0468], ["Al", "6c", 0, 0, 0.1844], ["Al", "6c", 0, 0, 0.32], ["Si", "6c", 0, 0, 0.1361], ["Si", "6c", 0, 0, 0.2709]], "relaxed_in": "r²SCAN", "before_relaxation": {"source": "a guess, made by putting other elements into another crystal's structure, and relaxing or resizing it with learned potentials", "space_group": "R-3m", "cell": {"a": 4.173, "c": 52.762}, "sites": [["La", "6c", 0, 0, 0.4319], ["Cu", "3a", 0, 0, 0], ["Al", "6c", 0, 0, 0.047], ["Al", "6c", 0, 0, 0.1848], ["Al", "6c", 0, 0, 0.3198], ["Si", "6c", 0, 0, 0.1361], ["Si", "6c", 0, 0, 0.2713]]}}, "notes_on_the_results": {"notes": ["The relaxed crystal is itself among the listed phases, one built by analogy with a form of Gd₂AuAl₆Si₄.", "No lower state came from starting with parallel or opposed spins."]}, "run_times": {"relaxation_and_ground_state": ["The learned potential PET-MAD, first guess at the structure, which DFT may not use (13 atoms): 12 s on 4 vCPUs (AMD EPYC).", "r²SCAN single point, 8 runs (13 atoms): from 9 s (169 k-points, light settings) to 20 s (169 k-points, spin-polarised, light settings) on 4 vCPUs (AMD EPYC), summing to 1.8 min.", "r²SCAN single point, 4 runs (26 atoms, spin-polarised, light settings): from 14 s (100 k-points) to 22 s (98 k-points) on 16 vCPUs (AMD EPYC), summing to 71 s.", "r²SCAN relaxation (13 atoms, 196 k-points, 5 steps): 5 s on 16 vCPUs (AMD EPYC).", "r²SCAN single point with band energies (13 atoms, 200 k-points, bands at 111 k-points): 9 s on 16 vCPUs (AMD EPYC).", "Together these used 31 vCPU-minutes."]}}